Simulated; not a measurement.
{"formula": "CsCO2N5", "space_group": "C2/c", "property": "relaxed structure and formation energy", "method": {"name": "r²SCAN", "program": "dft", "known_error": "On compounds other than oxides and halides in our tests, it missed measured formation enthalpies by 0.06 eV per atom and volumes by 1.6% on average. Its competing phases and elements may have used one too. Put on one zero, their energies agreed within 0.13 meV per atom in nine of ten, but about one magnetic run in fifty ended in another state."}, "notes": ["A learned potential took the relaxation's first steps, and DFT finished it. No distortion of lower symmetry was looked for, except any that an order of spins or orbitals brings, so the crystal may be unstable against one.", "The hull is built from a list of measured and predicted phases of these elements, in the same method. Most of those were relaxed by a learned potential and then loosely by DFT, which in a few left the potential's cell as it was.", "A label such as O1 counts that element's sites, in the structure's order.", "The formation energy is relative to bcc Cs, graphite, O₂ molecules and N₂ molecules.", "Our list of phases has no other structure of this formula, so none was compared.", "The gap in r²SCAN is typically 20 to 30% too narrow, by our tests."], "values": {"formation_energy_eV_per_atom": -0.147, "energy_above_hull_meV_per_atom": 614, "cohesive_energy_eV_per_atom": 4.36, "band_gap_eV": 3.16, "gap_is_direct": true, "least_direct_gap_eV": 3.16, "density_g_per_cm3": 2.9, "volume_Å3_per_atom": 15.73, "magnetic_order": "none", "dimensions_of_bonding": 3, "is_polar": false, "nearest_neighbours_Å": {"O–N": 1.22, "N–N": 1.32, "C–N": 1.33, "Cs–O": 3.13}, "neighbours": {"Cs": "4 O at 3.13 to 3.38 Å and 8 N at 3.25 to 3.72 Å [3 more N at 3.89 to 3.97 Å]", "C": "3 N (2 at 1.33 and 1 at 1.43 Å)", "O1": "1 N at 1.22 Å and 1 Cs at 3.13 Å", "O2": "1 N at 1.23 Å and 3 Cs (1 at 3.25, 1 at 3.37 and 1 at 3.38 Å)", "N1": "2 N at 1.32 and 1.34 Å (110° apart) and 2 Cs at 3.29 and 3.53 Å", "N2": "2 N at 1.32 and 1.34 Å (110° apart) and 1 Cs at 3.25 Å", "N3 and N4": "1 N at 1.32 Å, 1 C at 1.33 Å (N–N–C 103°) and 2 Cs at 3.34 to 3.72 Å", "N5": "2 O at 1.22 and 1.23 Å (124° apart) and 1 C at 1.43 Å"}, "shortest_distances_of_other_pairs_Å": {"Cs–C": 4.0}, "lowest_mixture_of_other_formulas": [{"formula": "N2", "space_group": "Pa-3", "share_of_atoms": 0.556, "formation_energy_eV_per_atom": -0.016, "structure_is_from": "the Materials Project"}, {"formula": "Cs2C2O5", "space_group": "P2_1", "share_of_atoms": 0.25, "formation_energy_eV_per_atom": -1.755, "structure_is_from": "our own calculations"}, {"formula": "Cs2CO3", "space_group": "P2_1/c", "share_of_atoms": 0.167, "formation_energy_eV_per_atom": -1.882, "structure_is_from": "the Materials Project"}, {"formula": "C", "share_of_atoms": 0.028}], "energy_above_that_mixture_meV_per_atom": 614}, "measured": ["Measured at 100 K: a = 15.993 Å, b = 4.828 Å, c = 14.704 Å and β = 104.61° (Dalton Transactions, 2008; COD 7004729). The relaxed volume is 3.1% larger. In the measured cell, the relaxed fractional coordinates put every atom within 0.06 Å of its measured place.", "Measured: volume 15.26 Å³/atom (100 K, diffraction)."], "structure": {"cell": {"a": 16.128, "b": 4.892, "c": 14.894, "beta": 105.41}, "sites": [["Cs", "8f", 0.1164, 0.0553, 0.3916], ["C", "8f", 0.1352, 0.3239, 0.1341], ["O", "8f", 0.1946, 0.0403, 0.7231], ["O", "8f", 0.245, 0.072, 0.107], ["N", "8f", 0.0355, 0.4104, 0.6388], ["N", "8f", 0.0691, 0.3326, 0.57], ["N", "8f", 0.0767, 0.3715, 0.1807], ["N", "8f", 0.1326, 0.501, 0.0655], ["N", "8f", 0.1953, 0.1044, 0.1564]], "relaxed_in": "r²SCAN", "before_relaxation": {"source": "a measured one from the Crystallography Open Database", "space_group": "C2/c", "cell": {"a": 15.993, "b": 4.828, "c": 14.704, "beta": 104.61}, "sites": [["Cs", "8f", 0.1139, 0.0517, 0.3908], ["C", "8f", 0.1345, 0.3233, 0.1335], ["O", "8f", 0.1959, 0.0486, 0.723], ["O", "8f", 0.2461, 0.0662, 0.1043], ["N", "8f", 0.0357, 0.4078, 0.6414], ["N", "8f", 0.0677, 0.33, 0.5698], ["N", "8f", 0.0778, 0.3667, 0.1834], ["N", "8f", 0.1319, 0.4976, 0.0636], ["N", "8f", 0.1964, 0.0983, 0.1551]]}}, "notes_on_the_results": {"notes": ["The relaxed crystal is itself among the listed phases, and the Materials Project or the COD lists a sample in its space group.", "No moments survive from a start with parallel spins.", "The band gap is direct, at a point near k = (0, 0.35, 0). The valence bands are as high at a point near k = (0.58, 0.37, 0.33), to within 0.01 eV. Here k is in the reciprocal axes of the conventional cell."]}, "run_times": {"relaxation_and_ground_state": ["The learned potential PET-MAD, first guess at the structure, which DFT may not use (36 atoms): 16 s on 4 vCPUs (Intel Xeon).", "r²SCAN single point, 2 runs (36 atoms): 73 s (25 k-points, spin-polarised) and 76 s (80 k-points) on 4 vCPUs (Intel Xeon Platinum 8259CL).", "r²SCAN relaxation (36 atoms, 25 k-points, 9 steps): 30 s on 16 vCPUs (Intel Xeon).", "r²SCAN single point with band energies, 2 runs (36 atoms, 25 k-points): 14 s (bands at 39 k-points) and 16 s (bands at 64 k-points) on 16 vCPUs.", "Together these used 27 vCPU-minutes."]}}